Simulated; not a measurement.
{"formula": "Y5BiP4", "space_group": "R-3m", "property": "band gap", "method": {"name": "HSE06, without phonons or spin–orbit coupling, but for the values that name the coupling", "program": "dft", "known_error": "In our tests HSE06 closed several narrow gaps, of up to 0.3 eV, and an optical one of 0.75 eV. A zero can also be false where the real crystal has a lower symmetry."}, "structure": {"cell": {"a": 4.063, "c": 51.217}, "sites": [["Y", "3a", 0, 0, 0], ["Y", "6c", 0, 0, 0.2078], ["Y", "6c", 0, 0, 0.3962], ["Bi", "3b", 0, 0, 0.5], ["P", "6c", 0, 0, 0.0957], ["P", "6c", 0, 0, 0.3015]], "relaxed_in": "r²SCAN", "starting_structure": "a calculated one, made by putting other elements into a structure from the Materials Project or the Crystallography Open Database and relaxing it with the learned potential PET-OMat"}, "values": {"band_gap_eV": 0.0, "band_gap_with_spin_orbit_eV": 0.0}, "ground_state": {"method": "r²SCAN", "program": "dft", "energy_above_hull_meV_per_atom": 20, "band_gap_eV": 0.0, "band_gap_with_spin_orbit_eV": 0.0, "magnetic_order": "none"}, "notes_on_the_results": {"notes": ["When HSE06 is made self-consistent with spin–orbit coupling, there is still no gap."]}, "run_times": {"this_property": ["HSE06 single point with band energies (10 atoms, 100 k-points, bands at 5 k-points): 28 s on 16 vCPUs (AMD EPYC).", "r²SCAN+SOC single point with band energies (10 atoms, 128 k-points, with a search for the band edges over many further k-points): 9 s on 16 vCPUs (AMD EPYC).", "HSE06+SOC single point with band energies (10 atoms, 100 k-points, bands at 2 k-points): 2.5 min on 32 vCPUs (AMD EPYC).", "Together these used 91 vCPU-minutes."]}}